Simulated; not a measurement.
{"what": "Modifying a surface, as before an etch: added F, on bare Nb(100)", "coverage": "12 F atoms in the cell, which is 13.8 per nm², or 3/2 for each (1×1) cell of the unreconstructed face", "series": "The coverage changes, through 1, 2, 4, 6, 8, 12, 16 and 24 in the cell.", "method": "Plane-wave PAW DFT in our DFT code, with a smooth cutoff centred on 570 eV, a shifted 4×4 mesh, a dipole correction, and Gaussian smearing of 0.2 eV, extrapolated to zero. Slabs and gases were relaxed in r²SCAN+rVV10. RPBE and rev-vdW-DF2 are single points on the r²SCAN+rVV10 structures and lattice, and of those only rev-vdW-DF2 has dispersion. The cell keeps the untreated lattice, so a modified layer can be strained. Energies have no zero-point, thermal or spin–orbit terms, and none is a barrier. Each slab's energy had a search for lower electronic states, spin-polarised ones included. Each gas is the lowest of a few shapes, in each functional's own lowest spin, which needn't be the measured ground state.", "starting_surface": "Nb₅₆, over 86.8 Å². The slab was cut from the bulk crystal, with 7 atomic layers. The lowest 2 are held at the bulk's places.", "search": "Basin hopping with short anneals, on the learned potentials PET-MAD-XS and PET-MAD-S (1.6), which have no spin, tried 17,550 structures, with the added atoms on the surface, in its bonds and beneath it. The surface's own atoms could move, but none was added or lost. A structure didn't count if a molecule had come off, if two like added atoms had bonded, if one lay among the held atoms, or if it stood over 6 Å above the starting top. DFT calculated 9 of them and relaxed 9, with PET-MAD-S choosing the optimiser's steps. 7 others went uncalculated, for want of time. The lowest in this cell needn't be the real surface's form, nor one that it can reach.", "known_errors": "This kind's check against measurements passed for structures, and missed for energies and levels. In r²SCAN+rVV10, 25 bond lengths of adatoms on metals, Si and Ge were off by a mean 1.3% (0.03 Å), and the commonest site was right in all 30 layers, though for I on Ni(100) the lowest structure was a rebuilt one, and not the measured overlayer. It overbound H, O, Cl and I on metals by a mean 12% of the bond to the free atom (0.41 eV in 14 cases, against a mark of 8%), and by 28% in the four with a halogen. On those 14, rev-vdW-DF2 erred by 12% and RPBE by 5%. They take the lowest calculated coverage, which can be below the measured one. In r²SCAN+rVV10, eight changes of a work function, ionisation energy or electron affinity were off by a mean 38% (0.51 eV, against a mark of 25%), and 11 of 12 measured signs were right. The largest error was 87% (2.6 eV), for O on diamond, where the search found a rebuilt layer that the real surface needn't have. Against nine measured enthalpies of reactions among main-group gases, the bare electronic energies were off by a mean 2% (0.16 eV) in r²SCAN+rVV10, 8% in RPBE, 5% in rev-vdW-DF2 and 2% in HSE06. Against four of tungsten's fluorides, which also lack spin–orbit coupling, r²SCAN+rVV10 overbound by a mean 7% (0.9 eV). Removal energies haven't been checked against measurements, and aren't etch rates. They can jump by several eV between coverages, with how well the hole heals. Of about 1,600 whose remaining atoms another calculation also reached, a fifth were over 10% lower with the rest in its lowest known form. RPBE's removal energies can be far below the others'. In one test each on Si, TiN and HfO₂, relaxing the slabs in RPBE at its own volume raised them by 1, 5 and 19% (up to 0.65 eV), which closed under a fifth of that difference. A second search, twice as hard and from another seed, ended over 0.05 eV a cell above or below the first in 3 of 78 plain overlayers, and in 33 of 76 rebuilt layers. Those 33 differed by a median 3% of the mean reaction energy (0.04 eV), and four by over 10%. On the same structures and one k-point, VASP differed from our DFT code by a mean 0.7% in both 173 reaction energies (0.01 eV) and 100 removal energies (0.03 eV).", "doubts": ["Some of these results are doubtful; see the notes after them."], "lowest_structure_in_r²SCAN+rVV10": "The added atoms lie on the surface, and break none of its back bonds.", "reaction_energies_eV (negative is downhill)": [{"reaction": "1/2 F₂(g) → F(surface)", "mean_from_the_starting_surface": {"r²SCAN+rVV10": -4.89, "RPBE": -4.19, "rev-vdW-DF2": -4.56}, "methods_on_its_sign": "they agree", "mean_from_8_to_12_in_the_cell": {"r²SCAN+rVV10": -4.54, "RPBE": -3.62, "rev-vdW-DF2": -4.15}}, {"reaction": "F(g) → F(surface)", "mean_from_the_starting_surface": {"r²SCAN+rVV10": -5.75, "RPBE": -5.17, "rev-vdW-DF2": -5.73}, "methods_on_its_sign": "they agree"}, {"reaction": "HF(g) → F(surface) + 1/2 H₂(g)", "mean_from_the_starting_surface": {"r²SCAN+rVV10": -2.08, "RPBE": -1.49, "rev-vdW-DF2": -1.85}, "methods_on_its_sign": "they agree"}], "taking_off_an_atom": {"about": "The energy to take one atom of the surface into the gas, alone or with ligands from within 5 Å. PET-MAD-S ranked up to 12 unlike atoms that have enough within that reach, mostly with only their own and the nearest others, and DFT relaxed what the easiest of those left behind. That had no further search, so each value is an upper bound on its reaction's energy in this cell. A lone atom was taken from a modified site. Bonds and moves are net changes, since a like atom can drop into the hole. Only these products were tried.", "from_this_surface": [{"leaves_as": "Nb(g)", "its_unpaired_electrons_in_r²SCAN+rVV10": 5, "energy_eV": {"r²SCAN+rVV10": 7.41, "RPBE": 7.03, "rev-vdW-DF2": 7.94}, "methods_on_the_sign": "they agree", "bonds_cut": {"Nb–Nb": 3, "Nb–F": 3}, "net_bonds_gained_by_the_rest": {"Nb–F": 4}, "atoms_tried": 7, "largest_move_of_the_rest_Å": 1.58}, {"leaves_as": "NbF₃(g)", "its_unpaired_electrons_in_r²SCAN+rVV10": 2, "energy_eV": {"r²SCAN+rVV10": 5.36, "RPBE": 3.11, "rev-vdW-DF2": 4.89}, "methods_on_the_sign": "they agree", "bonds_cut": {"Nb–Nb": 4, "Nb–F": 4}, "its_ligands": "It had 3 of its 3 ligands already.", "atoms_tried": 10, "largest_move_of_the_rest_Å": 0.34}, {"leaves_as": "NbF₅(g)", "its_unpaired_electrons_in_r²SCAN+rVV10": 0, "energy_eV": {"r²SCAN+rVV10": 4.96, "RPBE": 1.87, "rev-vdW-DF2": 3.94}, "methods_on_the_sign": "they agree", "bonds_cut": {"Nb–Nb": 3, "Nb–F": 9}, "net_bonds_gained_by_the_rest": {"Nb–Nb": 1}, "its_ligands": "It had 3 of its 5 ligands, and took 2 from other atoms.", "atoms_tried": 10, "largest_move_of_the_rest_Å": 2.23}], "from_the_starting_surface": [{"leaves_as": "Nb(g)", "its_unpaired_electrons_in_r²SCAN+rVV10": 5, "energy_eV": {"r²SCAN+rVV10": 7.13, "RPBE": 6.56, "rev-vdW-DF2": 7.65}, "methods_on_the_sign": "they agree", "bonds_cut": {"Nb–Nb": 4}, "atoms_tried": 3, "largest_move_of_the_rest_Å": 0.21, "doubts": ["Some of these results are doubtful; see the notes after them."], "notes_on_the_results": {"doubts": ["It's magnetic in r²SCAN+rVV10 (2.5 μB over all atoms) but hardly or not at all in RPBE, so that may be r²SCAN's known excess of magnetism."]}}]}, "the_modified_layer": {"about": "All in r²SCAN+rVV10, as means over each group. For the surface's own atoms, two numbers are the values before and after the modification. Bonds are judged by distance. A back bond joins two of the starting surface's atoms, other than H and terminal groups, and counts as broken once it's 25% longer or another atom has gone into it. ICOHP (more negative for a stronger covalent bond, and not a bond energy) and the bond order ICOBI come from our DFT code's own, still provisional projection, and compare only between bonds of the same elements. Bader's charges are left out where their basins are in doubt. Löwdin's depend on the projection, and show only trends.", "added_atoms": [{"atoms": "10 F, bonded to 2 Nb", "height_over_those_Å": 1.37, "Bader_charge_e": -0.71, "Löwdin_charge_e": -0.44, "F–Nb": {"length_Å": 2.087, "range_Å": [2.0, 2.16], "ICOHP_eV": -3.3, "ICOBI": 0.37}}, {"atoms": "2 F, bonded to 4 Nb", "height_over_those_Å": 0.73, "Bader_charge_e": -0.8, "Löwdin_charge_e": -0.42, "F–Nb": {"length_Å": 2.236, "range_Å": [2.14, 2.4], "ICOHP_eV": -2.05, "ICOBI": 0.2}}], "lowest_and_highest_added_atom_over_the_starting_top_Å": [0.15, 1.76], "mean_distance_to_the_nearest_like_added_atom_Å": {"F": 2.62}, "the_surface's_atoms": [{"atoms": "2 Nb, bonded to 1 F of the added atoms", "rise_Å": -0.03, "Bader_charge_e": [0.01, 0.16], "change_of_Löwdin_charge_e": 0.11, "back_bonds_an_atom": {"before": 8.0, "kept": 8.0}, "kept_back_bonds": {"to": "Nb", "length_Å": [2.797, 2.941], "ICOHP_eV": [-2.04, -1.73], "ICOBI": [0.54, 0.463]}}, {"atoms": "3 Nb, bonded to 2 F of the added atoms", "rise_Å": 0.06, "Bader_charge_e": [-0.06, 0.57], "change_of_Löwdin_charge_e": 0.43, "back_bonds_an_atom": {"before": 6.0, "kept": 6.0, "new": {"Nb": 1.3}}, "kept_back_bonds": {"to": "Nb", "length_Å": [2.807, 2.985], "ICOHP_eV": [-2.04, -1.64], "ICOBI": [0.583, 0.462]}}, {"atoms": "4 Nb, bonded to 3 F of the added atoms", "rise_Å": 0.32, "Bader_charge_e": [-0.1, 0.96], "change_of_Löwdin_charge_e": 0.71, "back_bonds_an_atom": {"before": 4.5, "kept": 4.5, "new": {"Nb": 2.0}}, "kept_back_bonds": {"to": "Nb", "length_Å": [2.783, 3.024], "ICOHP_eV": [-2.15, -1.62], "ICOBI": [0.636, 0.463]}}, {"atoms": "2 Nb, bonded to 4 F of the added atoms", "rise_Å": 0.45, "Bader_charge_e": [-0.1, 1.31], "change_of_Löwdin_charge_e": 0.97, "back_bonds_an_atom": {"before": 5.0, "kept": 5.0, "new": {"Nb": 2.0}}, "kept_back_bonds": {"to": "Nb", "length_Å": [2.814, 3.163], "ICOHP_eV": [-2.05, -1.25], "ICOBI": [0.617, 0.357]}}], "broken_back_bonds_in_the_cell": 0, "the_cell's_net_and_summed_absolute_moments_μB": {"before": [0.0, 4.4]}}, "levels_eV": {"work_function_before_and_after": {"r²SCAN+rVV10": [3.66, 5.52], "RPBE": [3.42, 5.22], "rev-vdW-DF2": [3.86, 5.61]}, "its_change": {"r²SCAN+rVV10": 1.85, "RPBE": 1.8, "rev-vdW-DF2": 1.75}}, "other_structures": {"others_that_r²SCAN+rVV10_relaxed_to_within_0.01_to_0.2_eV_a_cell": 2, "some_with_other_sites_or_bonds (which needn't be the next lowest)": [{"r²SCAN+rVV10_energy_above_this_one_eV_a_cell": 0.64, "added_atoms": "10 F bonded to 2 Nb; 1 F bonded to 3 Nb; 1 F bonded to 4 Nb. Broken bonds of the surface's own: 1."}]}, "structure": {"about": "Relaxed in r²SCAN+rVV10, in Cartesian Å, and without its 32 deepest atoms.", "cell": [[9.317, 0.0, 0.0], [0.0, 9.317, 0.0], [0.0, 0.0, 29.0]], "added": ["F 1.25 5.49 13.46", "F 5.48 1.25 13.46", "F 8.41 3.13 13.44", "F 3.13 8.41 13.44", "F 8.03 5.83 13.38", "F 5.83 8.03 13.38", "F 5.76 3.76 13.38", "F 3.76 5.76 13.38", "F 3.20 3.20 13.30", "F 1.09 1.09 13.30", "F 8.06 8.06 11.94", "F 5.89 5.89 11.86"], "others": ["Nb 7.30 4.28 12.16", "Nb 4.28 7.30 12.16", "Nb 0.21 6.51 12.10", "Nb 6.51 0.21 12.09", "Nb 2.54 4.69 11.96", "Nb 4.68 2.54 11.96", "Nb 0.08 2.22 11.83", "Nb 2.22 0.08 11.83", "Nb 0.07 4.63 10.23", "Nb 4.62 0.07 10.23", "Nb 9.25 9.25 10.23", "Nb 4.73 4.73 10.22", "Nb 2.32 7.01 10.21", "Nb 7.01 2.32 10.21", "Nb 6.96 6.96 10.20", "Nb 2.36 2.36 10.14", "Nb 0.01 6.98 8.61", "Nb 6.98 0.01 8.61", "Nb 7.00 4.65 8.60", "Nb 4.65 7.00 8.60", "Nb 2.35 4.67 8.59", "Nb 4.66 2.35 8.59", "Nb 0.02 2.32 8.59", "Nb 2.32 0.02 8.59"]}, "notes_on_the_results": {"doubts": ["Of the starting surface: It's magnetic in r²SCAN+rVV10 (4.4 μB over all atoms) but hardly or not at all in RPBE, so that may be r²SCAN's known excess of magnetism."]}, "run_times": ["r²SCAN+rVV10 relaxation of the starting surface in our DFT code, with other functionals' single points (56 atoms): 2,202 s on 32 vCPUs (AMD EPYC).", "r²SCAN+rVV10 relaxations of a gas in our DFT code, with other functionals' single points, 7 runs (1 to 6 atoms): 29 to 1,851 s each on 8 vCPUs (AMD EPYC, AMD EPYC 9755).", "relaxations with the treatment undone, on the learned potential PET-MAD-S (1.6): 21 s on 32 vCPUs (AMD EPYC 9755).", "r²SCAN+rVV10 relaxations of the surfaces that products leave behind, in our DFT code, with other functionals' single points, 2 runs (55 to 62 atoms): 3,825 to 8,615 s each on 32 vCPUs (Intel Xeon 6975P-C).", "basin hopping on the learned potentials PET-MAD-XS and PET-MAD-S (1.6), 2 runs (68 atoms): 1,278 to 1,346 s each on 16 vCPUs (AMD EPYC).", "r²SCAN+rVV10 relaxations of a coverage's candidates in our DFT code, with other functionals' single points (68 atoms): 19,902 s on 32 vCPUs (Intel Xeon 6975P-C)."]}